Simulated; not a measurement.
{"formula": "Nb3Rh", "space_group": "Pm-3n", "property": "surface energy and work function", "of": {"face": "(1 0 0)", "termination": "half a plane of Nb, with Nb2Rh at 1.29 Å beneath it as cut"}, "method": {"name": "r²SCAN on a slab", "program": "dft", "known_error": "In our r²SCAN tests, work functions were 0.2 eV too low on average and up to 0.7 (37 faces of 16 crystals), and five elements' mean surface energies within 21% of measurement; compounds' are untested."}, "notes": ["The surface stress is rough: in our test on one face of a metal, it went from 0.8 to 1.9 N/m with the mesh and the thickness.", "The cut leaves half of one plane on each side, and a face that ends in a whole plane can have very different values.", "The cut breaks 33.9 Nb–Nb (2.57 to 3.15 Å) and 22.6 Nb–Rh (2.88 Å) bonds per nm², for the two new faces together.", "The slab is bare and stoichiometric. A learned potential (PET-OMat) chose its cut and starting positions, from which r²SCAN relaxed it. A reconstruction may have been missed, and no other thickness was tried."], "structure": {"cell": {"a": 5.149}, "sites": [["Nb", "6c", 0.25, 0, 0.5], ["Rh", "2a", 0, 0, 0]], "relaxed_in": "r²SCAN", "starting_structure": "a measured one from the Crystallography Open Database", "slab": {"atoms": 48, "thickness_A": 15.4, "surface_cell": {"a": 7.28, "b": 7.28, "gamma": 90.0}}}, "values": {"surface_energy_J_per_m2": 2.68, "work_function_eV": 4.1, "tensile_surface_stress_averaged_over_directions_N_per_m": 2.8, "outer_atoms_move_out_from_slab_middle_A": {"Nb": -0.2}}, "ground_state": {"method": "r²SCAN", "program": "dft", "energy_above_hull_meV_per_atom": 0, "magnetic_order": "none"}, "notes_on_the_results": {"notes": ["Another cut of this face gives 2.65 J/m², as the mean of its two sides.", "Another cut of this face gives 2.68 J/m², as the mean of its two sides."]}, "run_times": {"this_property": ["The learned potential PET-OMat, first guess at the structure, which DFT may not use (8 atoms): 10 s on 4 vCPUs (AMD EPYC).", "The learned potential PET-OMat, screening and relaxations of candidate slabs, 3 runs (at most 112 atoms): from 40 s (1 face) to 1.7 min (8 faces) on 16 vCPUs, summing to 3.2 min.", "r²SCAN relaxation in a fixed cell, 7 runs (cell with vacuum): from 2.6 min (32 atoms, 25 k-points, 7 steps) to 20 min (64 atoms, 15 k-points, 8 steps) on 16 vCPUs (AMD EPYC), summing to 59 min.", "r²SCAN single point, 11 runs: from 16 s (16 atoms, 832 k-points) to 6.4 min (48 atoms, 66 k-points, cell with vacuum) on 16 vCPUs, summing to 22 min.", "r²SCAN single point, 3 runs (8 atoms): from 16 s (1,573 k-points) to 67 s (1,584 k-points) on 4 vCPUs (AMD EPYC), summing to 2.3 min.", "Together these used 23 vCPU-hours.", "These runs were for 7 cuts of its faces together."]}}